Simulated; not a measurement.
{"formula": "PbCrNbO6", "space_group": "P-31c", "property": "magnetic ground state among collinear orders", "method": {"name": "r²SCAN+U (U = 1 eV on Cr)", "program": "dft", "known_error": "On oxides and halides with a U in our tests, it told rightly whether a magnet has a net moment or is an antiferromagnet in 158 of 184, missed measured ordered moments by 0.3 μB on average, and gave an order to 10 of 11 that really have none. Its competing phases and elements may have used any of our builds. Put on one zero, their energies agreed within 0.13 meV per atom in nine of ten, but about one magnetic run in fifty ended in another state."}, "notes": ["The moments are spins alone, and a site's is that within a sphere whose radius is about 0.4 of its atom's shortest bond.", "The values with spin–orbit coupling rest on a further run, with no atom moved and the spins started along c. All the others leave it out.", "In our tests on oxides, the gap in r²SCAN with a U missed measured ones by 0.5 eV on average, and was about as often too wide as too narrow."], "caution": "Some of these results are doubtful; see the notes after them.", "values": {"magnetic_order": "antiferromagnetic", "kind_of_order_is_decided_in_this_method": true, "net_moment_μB_per_formula_unit": 0.0, "site_moments_μB": {"Cr": [2.34, -2.34]}, "with_spin_orbit": {"sizes_of_spin_moments_μB": {"Cr": 2.34}}, "without_it_on_the_same_k_points": {"sizes_of_spin_moments_μB": {"Cr": 2.34}}, "list_of_orders": [{"order": "the ground state's order (spins opposed in 2/3 of the Cr–Cr pairs at 5.13 Å and 2/3 at 5.51 Å)", "energy_meV_per_magnetic_atom": -12.9}, {"order": "spins opposed in 2/3 of the Cr–Cr pairs at 5.13 Å and half at 5.51 Å", "energy_meV_per_magnetic_atom": -10.9}, {"order": "spins opposed in none of the Cr–Cr pairs at 5.13 Å and all at 5.51 Å", "energy_meV_per_magnetic_atom": -9.6}, {"order": "spins opposed in 2/3 of the Cr–Cr pairs at 5.13 Å and 1/3 at 5.51 Å", "energy_meV_per_magnetic_atom": -8.8}, {"order": "parallel spins", "energy_meV_per_magnetic_atom": 0}]}, "structure": {"cell": {"a": 5.132, "c": 9.295}, "sites": [["Pb", "2b", 0, 0, 0], ["Cr", "2c", "1/3", "2/3", 0.25], ["Nb", "2d", "2/3", "1/3", 0.25], ["O", "12i", -0.0007, 0.3523, 0.6346]], "relaxed_in": "r²SCAN+U (U = 1 eV on Cr)", "starting_structure": "a calculated one from the Alexandria database"}, "ground_state": {"method": "r²SCAN+U", "program": "dft", "energy_above_hull_meV_per_atom": 103}, "notes_on_the_results": {"notes": ["By their coarse meshes of k-points, the list's energies can be several meV off.", "Spins are opposed in 2/3 of the Cr–Cr pairs at 5.13 Å and in 2/3 at 5.51 Å. The spins form alternating (110) layers, 2.6 Å apart.", "This is the lowest state found from seven collinear starts. The list's distances and energies, per Cr, are from rougher runs with fewer k-points, on the structure relaxed from parallel spins. With the two compared states relaxed and with the full k-points, this state lies 13.5 meV per Cr below parallel spins. The list leaves out further states, from −5.2 up."]}}